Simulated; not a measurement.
{"formula": "YNbO4", "space_group": "C2/c", "property": "band gap", "method": {"name": "HSE06, without phonons or spin–orbit coupling, but for the values that name the coupling", "program": "dft", "known_error": "In our tests on 35 oxides of early transition metals to which it gave over 4 eV, HSE06's gap was always wider than the measured one, mostly an edge of absorption, by 1.0 eV on average."}, "notes": ["Coordinates of k are in the reciprocal axes of the conventional cell."], "values": {"band_gap_eV": 5.24, "gap_type": "indirect", "valence_top_at": "Γ", "conduction_bottom_at": "zone-boundary point k = (0, 1, 0)", "least_direct_gap_eV": 5.38, "least_direct_gap_at": "zone-boundary point k = (0, 1, 0)", "band_gap_with_spin_orbit_eV": 5.24}, "measured": ["The measured optical gap is 4.4 eV, at an unstated temperature, from Tauc plots of transmittance, on a single crystal, taken here to be of the form with space group C2/c (Zhou et al., 2024).", "A measured optical gap includes the effect of vibrations, which usually narrow it, by as much as 1 eV in the widest gaps. The exciton's binding lowers it too, and only some calculations include that. It can lie above a calculated one where the gap is indirect or forbidden, or where it is read from a Tauc plot, which depends on the kind of transition that is assumed.", "Measured: band gap 4.4 eV (transmittance).", "Measured: band gap 4.55 eV (monoclinic fergusonite, powder, UV-vis diffuse reflectance)."], "structure": {"cell": {"a": 7.084, "b": 10.985, "c": 5.093, "beta": 131.81}, "sites": [["Y", "4e", 0, 0.1285, 0.25], ["Nb", "4e", 0, 0.6081, 0.25], ["O", "8f", 0.1604, 0.2896, 0.6617], ["O", "8f", 0.2469, 0.4675, 0.2017]], "relaxed_in": "r²SCAN", "starting_structure": "a measured one from the Crystallography Open Database"}, "ground_state": {"method": "r²SCAN", "program": "dft", "energy_above_hull_meV_per_atom": 0, "band_gap_eV": 4.14, "magnetic_order": "none"}, "notes_on_the_results": {"notes": ["Spin–orbit coupling doesn't change the gap in r²SCAN on this structure, and so is taken not to change HSE06's."]}, "run_times": {"this_property": ["HSE06 single point with band energies (12 atoms, 45 k-points, bands at 6 k-points): 56 s on 16 vCPUs (Intel Xeon).", "r²SCAN+SOC single point with band energies (12 atoms, 75 k-points, with a search for the band edges): 2.3 min on 16 vCPUs (Intel Xeon).", "Together these used 52 vCPU-minutes.", "Of these, the runs added for a study of the band edges with spin–orbit coupling used 37 vCPU-minutes."]}}